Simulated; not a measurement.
{"formula": "BaLa2ZnO5", "space_group": "I4/mcm", "property": "formation and cohesive energy", "units": {"formation energy": "eV per atom", "cohesive energy": "eV per atom"}, "notes": ["The measured volume is a single paper's, mostly at room temperature, and other papers' can differ from it by 1 or 2%.", "These energies are for 0 K, without zero-point motion, and without spin–orbit coupling unless their method names it.", "The starting structure is a measured one from the Crystallography Open Database, with 18 atoms in the primitive cell.", "A method without structure_from relaxed the crystal itself. Its time sums all of its runs on this crystal, with any search of magnetic orders. A method with structure_from starts from that ground state, whose runs its time leaves out, and so does one with relaxed_again_from, which then relaxes the crystal by its own method. Runs on elements and free atoms, which many crystals share, are mostly left out too. Machines differ, so like runs' times can differ severalfold. K-points are counted before symmetry."], "calculated": {"the local density approximation": [{"method": "LDA", "program": "dft", "notes": ["Its PAW files were made for PBE, and in tests two programs' LDA formation energies typically differed by 0.01 eV per atom, and by 0.02 in oxides."], "values": {"formation energy": -3.128}, "volume_above_measured_percent": -5.7, "vCPU_hours": 0.053, "longest_run": "LDA single point with band energies (18 atoms, 32 k-points, bands at 42 k-points): 14 s on 4 vCPUs (Intel Xeon)"}], "GGAs": [{"method": "BLYP", "program": "dft", "values": {"formation energy": -2.899}, "volume_above_measured_percent": 6.1, "vCPU_hours": 0.062, "longest_run": "BLYP single point with band energies (18 atoms, 32 k-points, bands at 42 k-points): 14 s on 4 vCPUs (Intel Xeon)"}, {"method": "PBE", "program": "dft", "values": {"formation energy": -2.785}, "volume_above_measured_percent": 1.7, "vCPU_hours": 0.06, "longest_run": "PBE single point with band energies (18 atoms, 32 k-points, bands at 42 k-points): 14 s on 4 vCPUs (Intel Xeon)"}, {"method": "PBEsol", "program": "dft", "values": {"formation energy": -2.874}, "volume_above_measured_percent": -2.8, "vCPU_hours": 0.056, "longest_run": "PBEsol single point (18 atoms, 32 k-points, spin-polarised): 11 s on 4 vCPUs (Intel Xeon)"}, {"method": "revPBE", "program": "dft", "values": {"formation energy": -2.636}, "volume_above_measured_percent": 4.1, "vCPU_hours": 0.054, "longest_run": "revPBE single point with band energies (18 atoms, 32 k-points, bands at 42 k-points): 14 s on 4 vCPUs (AMD EPYC)"}, {"method": "RPBE", "program": "dft", "values": {"formation energy": -2.621}, "volume_above_measured_percent": 5.1, "vCPU_hours": 0.059, "longest_run": "RPBE single point with band energies (18 atoms, 32 k-points, bands at 42 k-points): 14 s on 4 vCPUs (AMD EPYC)"}], "GGAs with dispersion forces": [{"method": "PBE+D3", "program": "dft", "values": {"formation energy": -2.877}, "volume_above_measured_percent": -0.8, "vCPU_hours": 0.062, "longest_run": "PBE+D3 single point (18 atoms, 144 k-points): 13 s on 4 vCPUs (Intel Xeon)"}, {"method": "revPBE+D3", "program": "dft", "values": {"formation energy": -2.809}, "volume_above_measured_percent": -0.6, "vCPU_hours": 0.059, "longest_run": "revPBE+D3 single point with band energies (18 atoms, 32 k-points, bands at 42 k-points): 14 s on 4 vCPUs (Intel Xeon)"}], "meta-GGAs": [{"method": "r²SCAN", "program": "dft", "values": {"formation energy": -3.07, "cohesive energy": 5.91}, "volume_above_measured_percent": -0.2, "vCPU_hours": 0.076, "longest_run": "r²SCAN single point with band energies (18 atoms, 32 k-points, bands at 42 k-points): 16 s on 4 vCPUs (Intel Xeon)"}, {"method": "r²SCAN+D3", "program": "dft", "values": {"formation energy": -3.117}, "volume_above_measured_percent": -1.4, "vCPU_hours": 0.074, "longest_run": "r²SCAN+D3 single point with band energies (18 atoms, 32 k-points, bands at 42 k-points): 16 s on 4 vCPUs (Intel Xeon)"}, {"method": "r²SCAN+D4", "program": "dft", "values": {"formation energy": -3.121}, "volume_above_measured_percent": -1.0, "vCPU_hours": 0.069, "longest_run": "r²SCAN+D4 single point with band energies (18 atoms, 32 k-points, bands at 42 k-points): 16 s on 4 vCPUs (Intel Xeon)"}, {"method": "r²SCAN+rVV10", "program": "dft", "values": {"formation energy": -3.135, "cohesive energy": 6.09}, "volume_above_measured_percent": -1.5, "vCPU_hours": 0.091, "longest_run": "r²SCAN+rVV10 relaxation (18 atoms, 32 k-points, 5 steps): 14 s on 4 vCPUs (Intel Xeon)"}], "hybrid functionals": [{"method": "B3LYP", "program": "dft", "values": {"formation energy": -3.047}, "volume_above_measured_percent": 3.2, "vCPU_hours": 0.56, "longest_run": "B3LYP relaxation (18 atoms, 16 k-points, 5 steps): 66 s on 16 vCPUs (Intel Xeon)"}, {"method": "HSE06", "program": "dft", "values": {"formation energy": -2.888}, "volume_above_measured_percent": -0.6, "vCPU_hours": 0.29, "longest_run": "HSE06 relaxation (18 atoms, 16 k-points, 5 steps): 26 s on 16 vCPUs (AMD EPYC)"}, {"method": "HSE06+D3", "program": "dft", "values": {"formation energy": -3.012}, "volume_above_measured_percent": -4.0, "vCPU_hours": 0.43, "longest_run": "HSE06 single point with band energies (18 atoms, 3×3×3 k-mesh, bands at 2 k-points): 36 s on 16 vCPUs (AMD EPYC)"}, {"method": "HSEsol", "program": "dft", "values": {"formation energy": -2.98}, "volume_above_measured_percent": -3.5, "vCPU_hours": 2.3, "longest_run": "HSEsol relaxation (18 atoms, 16 k-points, 6 steps): 7.4 min on 16 vCPUs (Intel Xeon)"}, {"method": "PBE0", "program": "dft", "values": {"formation energy": -2.923}, "volume_above_measured_percent": -0.6, "vCPU_hours": 0.45, "longest_run": "PBE0 relaxation (18 atoms, 16 k-points, 5 steps): 48 s on 16 vCPUs (AMD EPYC)"}, {"method": "r²SCAN0", "program": "dft", "values": {"formation energy": -3.119}, "volume_above_measured_percent": -1.4, "vCPU_hours": 0.35, "longest_run": "r²SCAN0 relaxation (18 atoms, 16 k-points, 5 steps): 44 s on 16 vCPUs (AMD EPYC)"}, {"method": "r²SCANh", "program": "dft", "values": {"formation energy": -3.09}, "volume_above_measured_percent": -0.7, "vCPU_hours": 0.26, "longest_run": "r²SCANh relaxation (18 atoms, 16 k-points, 5 steps): 22 s on 16 vCPUs (AMD EPYC)"}]}}